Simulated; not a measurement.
{"formula": "Y4SnGeN2", "space_group": "P-6m2", "property": "pair of antisites", "of": {"defect": "Ge and Sn on each other's sites", "charge": 0}, "method": {"name": "r²SCAN supercell, relaxed in a fixed cell", "program": "dft", "known_error": "It wasn't checked against measurement; in our tests larger cells changed it by up to 0.52 eV, and may change it by more where the two atoms aren't neighbours or leave their sites."}, "notes": ["Two nearby atoms of unlike elements, from among Ge, Sn and Y, were exchanged in a supercell of 56 atoms that repeats every 9.4 Å, and all atoms were relaxed in the fixed cell.", "An element's sites are numbered in the order in which the structure lists them.", "The values leave out spin–orbit coupling."], "caution": "Some of these results are doubtful; see the notes after them.", "values": {"energy_to_exchange_two_nearby_atoms_eV": 0.19}, "structure": {"cell": {"a": 3.543, "c": 14.726}, "sites": [["Y", "2g", 0, 0, 0.3501], ["Y", "2h", "1/3", "2/3", 0.1698], ["Sn", "1a", 0, 0, 0], ["Ge", "1d", "1/3", "2/3", 0.5], ["N", "2i", "2/3", "1/3", 0.2582]], "relaxed_in": "r²SCAN", "starting_structure": "a calculated one from the Open Quantum Materials Database"}, "ground_state": {"method": "r²SCAN", "program": "dft", "energy_above_hull_meV_per_atom": 144, "magnetic_order": "none"}, "notes_on_the_results": {"notes": ["Another defect let the crystal relax to a form that is 4 meV per atom lower, so the crystal may be unstable, though in a metal so small a gain may come from the sampling of k-points.", "The cheapest pair is Ge–Sn (7.64 Å), whose exchange takes 0.19 eV.", "The mean distance to the atoms that were nearest to each site goes from 3.01 to 3.12 Å with Sn on Ge's site (6 Y) and from 3.39 to 3.38 Å with Ge on Sn's site (6 Y and 6 Sn, which end at 3.14 to 3.75 Å). Those atoms are each site's nearest before the swap, and needn't be so afterwards. The distances that shorten by 0.4 Å or more, to under 3.6 Å, are 3 Ge–Ge from 3.54 to 2.90 Å.", "A learned potential (PET-OMat) finds the crystal itself ready to distort, which may be its own error, so DFT started from the undistorted crystal. Other minima weren't looked for, and one may be lower. Also relaxed: Ge–Y1 (3.01 Å), 3.78 eV higher; Sn–Y2 (3.23 Å), 3.86 eV higher; Ge–Y2 (4.86 Å), 4.43 eV higher; Sn–Y1 (5.16 Å), 4.47 eV higher. That comparison is only on the relaxation's coarser k-points."]}, "run_times": {"this_property": ["The learned potential PET-OMat, relaxations of a supercell with an antisite pair (56 atoms, 5 defect positions): 36 s on 16 vCPUs (AMD EPYC).", "r²SCAN relaxation in a fixed cell, 6 runs (56 atoms, 18 k-points): from 30 s (4 steps) to 3.7 min (12 steps) on 16 vCPUs, summing to 11 min.", "r²SCAN single point, 2 runs (8 atoms): 10 s (126 k-points) and 42 s (1,008 k-points) on 4 vCPUs (Intel Xeon).", "r²SCAN single point (56 atoms, 144 k-points): 2.6 min on 16 vCPUs (AMD EPYC).", "Together these used 3.8 vCPU-hours.", "Its runs, timed or not, include those on the perfect crystal."]}}